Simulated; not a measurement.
{"formula": "Ba2Hf3O8", "space_group": "C2/m", "property": "Seebeck coefficient against doping and temperature", "of": {"carriers": "holes"}, "method": {"name": "Boltzmann equation at a constant relaxation time, on r²SCAN's bands with spin–orbit coupling", "program": "The DFT code and BoltzTraP2 26.3.1", "known_error": "In our only tests with gaps over 1 eV in r²SCAN, on three oxides and TiCoSb, whose gaps reach 2.2 eV, it fell short of all 14 measured coefficients, typically by a third."}, "notes": ["BoltzTraP2 interpolated the bands from 389 k-points that symmetry leaves distinct, and misses further points near the edges by about 1 meV.", "Each mass is that of one parabolic band with as many holes and the same conductivity or Seebeck coefficient.", "The values without an axis are for grains of all orientations side by side. In so low a symmetry the axes are the conductivity's principal ones, which are found anew at each doping and temperature.", "While one sign of carrier conducts, the coefficient depends on how the relaxation time changes with energy, and not on its length. The second set of values has scattering in proportion to the density of states, which in doped crystals missed measurements by more, nearly always falling short, and sometimes had the wrong sign.", "Doping only moves the Fermi level in the static crystal's bands, which is crude at 10²¹ per cm³. Phonon drag and polarons are left out, and whether the crystal can be so doped or so heated isn't calculated.", "The remaining notes are on the crystal's structure and ground state.", "The gap in r²SCAN is typically 20 to 30% too narrow, by our tests."], "caution": "Some of these results are doubtful; see the notes after them.", "structure": {"cell": {"a": 12.556, "b": 6.561, "c": 5.521, "beta": 110.33}, "sites": [["Ba", "4i", 0.2811, 0, 0.8343], ["Hf", "2a", 0, 0, 0], ["Hf", "4h", 0, 0.2616, 0.5], ["O", "4i", 0.0907, 0, 0.402], ["O", "4i", 0.3995, 0, 0.5268], ["O", "8j", 0.0947, 0.2153, 0.8855]], "relaxed_in": "r²SCAN", "starting_structure": "a calculated one from the Alexandria database"}, "values": {"net_doping_per_cm3": [1e+18, 1e+19, 1e+20, 1e+21], "seebeck_coefficient_microvolt_per_K": {"300 K": [766, 567, 369, 173], "600 K": [821, 623, 424, 226], "900 K": [850, 652, 453, 254]}, "seebeck_coefficient_with_scattering_by_density_of_states_microvolt_per_K": {"300 K": [728, 530, 334, 150], "600 K": [799, 601, 403, 206], "900 K": [832, 634, 436, 237]}, "seebeck_coefficient_by_axis_microvolt_per_K": {"best conducting": {"300 K": [776, 577, 378, 177], "600 K": [819, 621, 422, 222], "900 K": [842, 644, 445, 245]}, "second": {"300 K": [760, 562, 364, 170], "600 K": [821, 623, 424, 227], "900 K": [849, 651, 452, 253]}, "third": {"300 K": [746, 548, 351, 161], "600 K": [830, 632, 434, 240], "900 K": [886, 688, 490, 295]}}, "conductivity_over_relaxation_time_1e18_per_ohm_m_s": {"300 K": [0.0077, 0.076, 0.76, 7.2], "600 K": [0.0059, 0.059, 0.59, 5.6], "900 K": [0.0047, 0.047, 0.47, 4.5]}, "conductivity_over_relaxation_time_by_axis_1e18_per_ohm_m_s": {"best conducting": {"300 K": [0.01, 0.1, 1.0, 10], "600 K": [0.0084, 0.084, 0.83, 8.0], "900 K": [0.0065, 0.065, 0.64, 6.1]}, "second": {"300 K": [0.01, 0.1, 0.99, 9.1], "600 K": [0.0076, 0.076, 0.75, 7.1], "900 K": [0.006, 0.06, 0.59, 5.7]}, "third": {"300 K": [0.0025, 0.025, 0.25, 2.2], "600 K": [0.0018, 0.018, 0.18, 1.7], "900 K": [0.0016, 0.016, 0.16, 1.6]}}, "fermi_level_below_the_valence_band_top_eV": {"300 K": [-0.17, -0.11, -0.05, 0.02], "600 K": [-0.39, -0.27, -0.15, -0.03], "900 K": [-0.63, -0.45, -0.27, -0.09]}, "conductivity_mass_in_electron_masses": {"300 K": [3.7, 3.7, 3.7, 3.9], "600 K": [4.8, 4.8, 4.8, 5.0], "900 K": [6.0, 6.0, 6.0, 6.3]}, "seebeck_mass_in_electron_masses": {"300 K": [8.2, 8.2, 8.2, 7.5], "600 K": [6.3, 6.3, 6.3, 6.0], "900 K": [5.3, 5.3, 5.3, 5.1]}, "highest_power_factor_over_relaxation_time_1e10_W_per_m_K2_s": {"300 K": 21, "600 K": 29, "900 K": 29}, "doping_at_that_power_factor_per_cm3": {"300 K": 9e+20, "600 K": 1e+21, "900 K": 1e+21}, "seebeck_coefficient_at_that_power_factor_microvolt_per_K": {"300 K": 179, "600 K": 226, "900 K": 254}, "gap_of_these_bands_eV": 4.68}, "ground_state": {"method": "r²SCAN", "program": "dft", "energy_above_hull_meV_per_atom": 104, "magnetic_order": "none"}, "notes_on_the_results": {"notes": ["The bands have a gap of 4.68 eV, against a gap of 4.68 eV without spin–orbit coupling.", "Within 0.3 eV of their top, the valence bands have maxima at a point near k = (0, 0.39, 0) (2 valleys), at the zone-boundary point k = (0.5, 0.5, −0.5) (one valley, 0.02 eV lower), at the zone-boundary point k = (0.5, 0.5, −0.5) (2 valleys, 0.09 eV lower), at a point near k = (1.14, 0, −0.33) (2 valleys, 0.20 eV lower) and further off at other points. Here k is in the reciprocal axes of the conventional cell. Valleys with a barrier of under 15 meV between them count as one.", "The highest power factor is sought among the dopings of 10¹⁷ to 10²¹ per cm³ that give the coefficient the carriers' own sign, and leave the Fermi level within 0.5 eV of the gap. At 600 and 900 K it is still rising at one of those limits."]}, "run_times": {"this_property": ["r²SCAN+SOC single point with band energies, 4 runs (13 atoms, 48 k-points): from 26 s (bands at 59 k-points) to 48 s (bands at 148 k-points) on 16 vCPUs (AMD EPYC), summing to 2.4 min.", "BoltzTraP2, band interpolation and Boltzmann transport (13 atoms, 13 bands, 389 irreducible k-points): 7 s on 4 vCPUs (AMD EPYC).", "BoltzTraP2, band interpolation and search for valleys (13 atoms, 13 bands, 389 irreducible k-points): 3 s on 4 vCPUs (AMD EPYC).", "Together these used 39 vCPU-minutes."]}}